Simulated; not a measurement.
{"formula": "CaAgSn", "space_group": "P-6m2", "property": "orbital make-up of the electronic states", "method": {"name": "r²SCAN, with Löwdin's projections of the states", "program": "our DFT code", "known_error": "In our tests on 61 crystals, our DFT code and VASP agreed within 0.05 eV on a centre and 1 point on a share nine times in ten, but another choice of orbitals often changes a share by 10 to 60% of itself, and typically moves a centre by 0.1 eV, or by 0.3 for an early metal's d and 0.7 for a metal's p."}, "notes": ["Our DFT code projects the states on free atoms' orbitals, made orthogonal by Löwdin's method, and our own script averages over energy, so counts and shares are approximate.", "A shell's centre is the mean energy of the middle 80% of its filled states, over all its element's atoms, and its marks are the means around their 10% and 90% points. Its count includes its share of the bonds, so a formally empty shell has one too.", "Energies are from the Fermi level, and states are counted down to −12 eV, or −17 for Sn 5s and Sn 5p. A shell may have gaps between its marks, so its centre is a mean and needn't be a level. Weight in a distant band can pull a mark far out, and the centre too.", "Densities of states are of both spins, and are converged to about 5%, except beside narrow peaks and in dips. Those at the Fermi level are averaged over about 0.1 eV, so beside a steep edge they take in its tail.", "The rest of the states lies in shells that aren't named, such as most elements' outer s, or in no orbital, as between the atoms. Most metals' empty p shells aren't projected on, so their neighbours' counts and shares take in part of that weight.", "The empty d shell of Ca is projected on for the shares, and not for the counts.", "The d shell of Ca is wide enough to take in part of the neighbours' states, so its weight at the Fermi level can be too high.", "These states are calculated without spin–orbit coupling, which would split Sn 5p."], "caution": "The crystal's structure or ground state is in some doubt; see the notes after the results.", "values": {"filled_shells": {"Ag 4d": {"electrons_per_atom": 9.8, "centre_eV": -5.22, "lower_mark_eV": -5.6, "upper_mark_eV": -4.5}, "Sn 5s": {"electrons_per_atom": 1.6, "centre_eV": -7.53, "lower_mark_eV": -8.8, "upper_mark_eV": -3.2}, "Sn 5p": {"electrons_per_atom": 3.7, "centre_eV": -2.26, "lower_mark_eV": -5.2, "upper_mark_eV": -0.7}}, "states_at_the_fermi_level_per_eV_per_atom": 0.21, "mean_states_per_eV_per_atom_in_ranges_from_the_fermi_level": {"−1.5 to 0 eV": 0.39, "−0.3 to 0 eV": 0.2, "0 to 0.3 eV": 0.27, "0 to 1.5 eV": 0.4}, "shares_at_the_fermi_level_percent": {"Sn 5p": 55, "Ca 3d": 29, "Ag 4d": 5, "Sn 5s": 2, "the rest": 9}, "states_at_the_fermi_level_per_eV_per_atom_of_its_element": {"Ca 3d": 0.18, "Ag 4d": 0.032, "Sn 5s": 0.015, "Sn 5p": 0.35}}, "structure": {"cell": {"a": 4.833, "c": 3.645}, "sites": [["Ca", "1a", 0, 0, 0], ["Ag", "1d", "1/3", "2/3", 0.5], ["Sn", "1f", "2/3", "1/3", 0.5]], "relaxed_in": "r²SCAN", "starting_structure": "a calculated one from the Alexandria database"}, "ground_state": {"method": "r²SCAN", "program": "our DFT code", "energy_above_hull_meV_per_atom": 14, "magnetic_order": "none"}, "notes_on_the_results": {"notes": ["Within 1.5 eV of the Fermi level the density of states, per eV and atom and averaged over about 0.1 eV, is highest (0.64) at −1.35 eV. Within 1.5 eV of the Fermi level it is lowest (0.20) at −0.10 eV.", "The remaining notes are on the crystal's structure and ground state.", "The crystal lies 14 meV per atom above another structure of this formula, one built by analogy with a form of CaCuSn, in space group Imm2."]}, "run_times": {"this_property": ["Our DFT code, r²SCAN single point with density of states, 2 runs (3 atoms, 810 k-points, 4,608-point k-mesh for the density of states): 43 s each on 4 vCPUs (Intel Xeon).", "Of these, the runs added for the analysis of the shells (methods run: r²SCAN) used 2.9 vCPU-minutes.", "Of these, the runs added for the analysis of the Fermi level (methods run: r²SCAN) used 2.9 vCPU-minutes.", "A calculation may also rest on runs that weren't added for it."]}}